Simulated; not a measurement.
{"formula": "TiNbPd2", "space_group": "P4/mmm", "property": "electric field gradients and quadrupole couplings", "method": {"name": "r²SCAN", "program": "our DFT code", "known_error": "In our tests on 74 crystals, 83 quadrupole couplings of various elements lay typically 10% from the measured ones, and within 25% four times in five, though small ones can be far off."}, "notes": ["The gradients are for atoms at rest. Vzz is the tensor's principal value of largest size. A coupling is the size of eQVzz/h, for the isotope's tabulated quadrupole moment Q (Stone, IAEA, INDC(NDS)-0833, 2021).", "The gradient at Pd is what is left of large parts that cancel. In our repeats of gradients over 0.3 × 10²¹ V/m² that passed our other checks, our DFT code's and VASP's sizes differed by over a quarter at 3 of 36 sites of Pd and 12 of 55 of Pt."], "caution": "Some of these results are doubtful; see the notes after them.", "structure": {"cell": {"a": 3.951, "c": 4.018}, "sites": [["Ti", "1a", 0, 0, 0], ["Nb", "1c", 0.5, 0.5, 0], ["Pd", "2e", 0, 0.5, 0.5]], "relaxed_in": "r²SCAN", "starting_structure": "a calculated one from the Alexandria database"}, "values": {"sites": {"Ti": {"Vzz_1e21_V_per_m2": 0.38, "asymmetry": 0.0, "isotope": "49Ti", "quadrupole_coupling_size_MHz": 2.24, "highest_NQR_line_MHz": 0.48}, "Nb": {"Vzz_1e21_V_per_m2": -1.65, "asymmetry": 0.0, "Vzz_axis": "along c", "isotope": "93Nb", "quadrupole_coupling_size_MHz": 12.7, "highest_NQR_line_MHz": 2.12}, "Pd": {"Vzz_1e21_V_per_m2": 0.29, "asymmetry": 0.35, "isotope": "105Pd", "quadrupole_coupling_size_MHz": 4.55, "highest_NQR_line_MHz": 1.34}}}, "ground_state": {"method": "r²SCAN", "program": "our DFT code", "energy_above_hull_meV_per_atom": 110, "magnetic_order": "none"}, "notes_on_the_results": {"notes": ["By Löwdin's projections, Nb's d orbitals hold 4.37 electrons, and dxy + dx²−y² − (dxz + dyz)/2 − dz² is +0.31, with z along the axis of Vzz. These counts move charge from anions to cations, so they compare only between sites with like neighbours, and to about 0.03 electron. A positive imbalance makes Vzz more positive, but uneven p orbitals, which aren't counted, often outweigh it.", "At Ti and Pd, a coarser mesh of k-points may change the gradient by up to a quarter, or by 0.04 × 10²¹ V/m² where it is small."]}, "run_times": {"this_property": ["Our DFT code, r²SCAN single point with electric field gradients (4 atoms, 15,876 k-points): 91 s on 16 vCPUs (Intel Xeon).", "Our DFT code, r²SCAN single point with electric field gradients (4 atoms, 6,300 k-points): 34 s on 4 vCPUs (Intel Xeon).", "Our DFT code, r²SCAN single point (4 atoms, 3,168 k-points): 25 s on 4 vCPUs (Intel Xeon).", "Together these used 28 vCPU-minutes."]}}